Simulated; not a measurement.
{"formula": "K2Na(O2)4", "space_group": "P-1", "property": "magnetic ordering temperature, exchange couplings and magnons", "method": {"name": "r²SCAN linear response, with a classical Monte Carlo", "program": "The DFT code and UppASD 6.0.2", "known_error": "Our tests had too few crystals with such spins to give its error."}, "notes": ["These values belong to the calculated collinear order, which may well not be the real one, and another order would have others.", "The spins are turned slightly, with all the electrons free to relax, and the energy is mapped on E = −Σ J e·e over pairs of unit vectors, so a positive J favours parallel spins.", "The response is on a k-mesh of 192 points, with 122 empty bands and a smearing of 0.05 eV.", "The Curie–Weiss temperature is much rougher than an ordering temperature, and can have the wrong sign where couplings compete.", "An element's sites are numbered as they come in the structure.", "The remaining notes are on the crystal's structure and ground state.", "Where the moments lie on non-metals, the gap in r²SCAN can be far narrower than a hybrid functional's.", "r²SCAN can choose the wrong magnetic order, or give one to a crystal that really has none."], "caution": "Some of these results are doubtful; see the notes after them.", "structure": {"cell": {"a": 4.492, "b": 4.551, "c": 8.851, "alpha": 76.79, "beta": 75.12, "gamma": 89.31}, "sites": [["K", "2i", 0.3656, 0.3864, 0.2768], ["Na", "1a", 0, 0, 0], ["O", "2i", 0.037, 0.535, 0.9203], ["O", "2i", 0.1953, 0.274, 0.6283], ["O", "2i", 0.1766, 0.0132, 0.6008], ["O", "2i", 0.4593, 0.9691, 0.0803]], "relaxed_in": "r²SCAN", "starting_structure": "a calculated one from the Alexandria database"}, "values": {"curie_temperature_K": null}, "ground_state": {"method": "r²SCAN", "program": "dft", "energy_above_hull_meV_per_atom": 0, "magnetic_order": "ferromagnetic"}, "notes_on_the_results": {"notes": ["None of the figures below is given as a value, since its spins lie on molecules or small clusters, whose atoms turn together, and the model takes each atom for a spin of its own.", "In this calculation it is an insulator, with a gap of 0.18 eV. That is judged on a k-mesh, between whose points so narrow a gap may close. Its spins are O1 0.54, O2 0.68, O3 0.77 and O4 0.50 μB, with what they induce around them.", "The chief couplings in meV, each with the first atom's number of such neighbours: O2–O3 +494.2 (1 at 1.27 Å); O1–O1 +279.6 (1 at 1.33 Å); O4–O4 +243.6 (1 at 1.34 Å); O3–O3 +46.6 (1 at 2.70 Å), +4.1 (1 at 3.01 Å); O1–O2 +3.7 (1 at 3.01 Å); O1–O4 +3.7 (3 at 3.21 Å).", "All of one atom's couplings add up to: O1 +306, O2 +501, O3 +546, O4 +264 meV. The model fades them out between 7 and 14 Å, and each sum is of the faded ones, though the chief couplings are given whole.", "In the model this order is stable against every small turn, so no spiral, canting or other order lies lower.", "In a classical Monte Carlo (UppASD) it orders at 89 K, against 2010 K in mean field. Many other orders have almost the same energy, and the order in which the simulated sample began may only be frozen in, so the Monte Carlo's figure is an upper bound. The Curie–Weiss temperature is +1710 K for these classical spins.", "Magnons, by UppASD's linear spin-wave theory without anisotropy: their band is 2880 meV wide, and the stiffness D of ħω = Dq² is 87 meV Å², the geometric mean of three principal values that run from 47 to 160. That is an exchange stiffness A of 1.0 pJ/m.", "With the same couplings, quantum spins that all had one S would have mean-field and Curie–Weiss temperatures (S + 1)/S times as large as these classical ones. But the model's moments differ in size, and if the real spins do too, no such factor holds.", "The remaining notes are on the crystal's structure and ground state.", "The crystal's relaxation moved far from the starting structure."]}, "run_times": {"this_property": ["r²SCAN single point (11 atoms, 90 k-points, spin-polarised, light settings): 13 s on 16 vCPUs (Intel Xeon).", "r²SCAN single point with exchange couplings (11 atoms, 192 k-points, spin-polarised): 37 min on 16 vCPUs (Intel Xeon).", "UppASD, classical Heisenberg Monte Carlo temperature scan with the model's ground state and spin waves (8 spins and 2,139 couplings per cell, supercells of some thousands of spins): 20 s on 16 vCPUs (AMD EPYC).", "Together these used 10 vCPU-hours."]}}